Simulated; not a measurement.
{"formula": "HgSe", "space_group": "F-43m", "property": "sound speeds, the Debye temperature, and rough estimates of the thermal conductivity", "method": {"name": "Christoffel's equation for sound, starting from the crystal as relaxed in LDA", "program": "dft", "run_in": "LDA", "by_quantity": ["Debye temperature, longitudinal speed of sound, transverse speed of sound: LDA, from the elastic constants"], "in_general": "The elastic constants, from strained cells in the ground state's own method, give the speeds and the Debye temperature. Cahill's model gives the conductivity of a glass, and Slack's formula a rough one for the crystal, with no scattering calculated and the anharmonicity guessed from Poisson's ratio. In our test on 51 measured crystals, with r²SCAN's elastic constants, Slack's was typically off by a factor of 2.6, either way. The ground state's own program gives the stresses. Our own scripts fit the elastic constants to them, and apply the published formulas."}, "values": {"longitudinal_sound_speed_of_a_polycrystal_in_km/s": 3.06, "shear_sound_speed_of_a_polycrystal_in_km/s": 1.34, "Debye_mean_of_the_sound_speeds_in_km/s": 1.49, "highest_sound_speed_in_any_direction_in_km/s": 3.27, "lowest_sound_speed_in_any_direction_in_km/s": 0.96, "acoustic_impedance_of_a_polycrystal_in_MRayl": 25.5, "Debye_temperature_from_the_elastic_constants_in_K": 146, "least_lattice_thermal_conductivity_at_300_K_by_Cahill's_model_in_W/(m_K)": 0.34, "lattice_thermal_conductivity_at_300_K_by_Slack's_formula_in_W/(m_K)": null}, "structure": {"cell": {"a": 6.063}, "sites": [["Hg", "4a", 0, 0, 0], ["Se", "4c", 0.25, 0.25, 0.25]], "relaxed_in": "LDA", "starting_structure": "a measured one from the Crystallography Open Database"}, "notes_on_the_results": {"notes": ["Sound, from the elastic constants by the DFT code's LDA: in a polycrystal 3.06 km/s lengthwise and 1.34 in shear, from a bulk modulus of 57.8 GPa, a shear modulus of 15.0 GPa and a density of 8.33 g/cm³. Its acoustic impedance is 25.5 MRayl.", "The three waves' speeds in km/s are 2.86, 1.67 and 1.67 along a. Over all directions they range from 0.96 to 3.27.", "Debye temperature: 146 K, from a mean speed of 1.49 km/s, which is over the single crystal's directions and weights the slowest waves most.", "Cahill's model gives 0.34 W/(m K) at 300 K for the conductivity that its lattice would have as a glass, which is roughly the least that it could have.", "In LDA it is a metal, whose electrons carry and scatter heat, so Slack's estimate is left out."]}, "run_times": {"this_calculation": ["LDA relaxation in a fixed cell for the elastic constants, 2 runs (2 atoms, 19×19×19 k-mesh, 3 steps): 17 to 18 s each on 16 vCPUs (Intel Xeon)."]}}